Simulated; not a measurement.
{"material": "amorphous Sn₈₀Zr₁₄Ge₆ oxide", "nominal_atomic_percent": {"Ge": 2.0, "O": 66.67, "Sn": 26.67, "Zr": 4.67}, "how_its_cells_were_made": "The learned potential PET-MAD-S 1.6 cooled 6 melts of about 101 atoms (starting temperature 3200 to 3700 K) at 69 to 81 K/ps, with its pressure corrected to DFT's, to 45% of their starting temperature, and then to 300 K in a few ps. VASP, in r²SCAN+rVV10 without spin, then relaxed each glass's atoms and volume at 0 K. Springs kept the hot anions from pairing. So fast a quench leaves more disorder than a real glass has, and the composition may really crystallise or unmix.", "cell": "Number 6 of 6. One cell's values scatter about the glass's.", "atoms_in_the_cell": {"Ge": 2, "O": 66, "Sn": 27, "Zr": 4}, "structure": {"method": "A learned potential's quench, last relaxed in r²SCAN+rVV10 by our DFT code.", "cubic_cell_side_angstrom": 10.932, "positions_angstrom": {"Ge": [[9.45, 0.93, 0.47], [1.54, 4.63, 9.19]], "O": [[4.46, 4.57, 6.42], [7.16, 0.93, 6.53], [4.0, 4.12, 3.05], [2.94, 10.47, 6.33], [2.3, 5.91, 4.5], [7.66, 8.02, 5.0], [4.36, 1.64, 7.16], [1.91, 5.85, 1.76], [10.36, 1.07, 1.94], [0.89, 8.54, 9.41], [5.61, 3.87, 9.37], [8.36, 4.0, 5.28], [10.69, 5.07, 9.08], [3.49, 8.97, 9.28], [2.8, 8.24, 0.93], [5.7, 2.29, 4.4], [10.7, 4.23, 1.99], [4.07, 6.98, 2.75], [8.24, 9.93, 7.76], [2.9, 2.05, 1.07], [0.33, 7.65, 4.46], [1.36, 2.53, 3.13], [1.42, 10.42, 1.43], [0.4, 10.21, 7.3], [0.21, 4.25, 4.85], [3.89, 0.21, 3.48], [7.49, 7.7, 1.52], [9.8, 9.87, 5.19], [2.22, 0.34, 9.62], [1.52, 7.71, 6.7], [1.82, 5.15, 7.4], [4.9, 0.97, 9.58], [0.92, 0.27, 4.28], [9.82, 1.97, 4.53], [4.91, 7.35, 5.25], [5.44, 9.5, 2.21], [5.64, 10.1, 5.19], [9.0, 5.96, 3.51], [8.24, 4.72, 9.83], [5.44, 9.88, 7.9], [7.21, 5.59, 7.0], [2.91, 3.41, 8.96], [3.72, 4.43, 0.49], [7.83, 0.28, 4.06], [6.85, 4.62, 1.1], [0.28, 8.01, 1.79], [9.2, 2.68, 0.15], [7.76, 1.82, 9.18], [1.15, 2.46, 7.03], [5.71, 2.4, 0.89], [1.08, 3.84, 10.77], [9.3, 6.26, 0.6], [6.94, 6.79, 9.1], [2.95, 2.38, 5.09], [6.23, 5.21, 3.98], [9.39, 7.76, 8.9], [7.77, 0.59, 0.85], [5.3, 7.06, 10.9], [2.36, 6.11, 9.84], [2.62, 8.94, 4.05], [4.43, 6.93, 8.14], [8.96, 9.5, 2.36], [7.86, 2.92, 2.95], [6.71, 9.61, 10.24], [9.71, 6.17, 6.41], [10.13, 10.75, 10.24]], "Sn": [[9.43, 7.51, 2.28], [9.78, 0.06, 3.53], [7.13, 9.72, 1.34], [0.85, 2.27, 5.09], [4.43, 0.87, 5.25], [2.4, 7.46, 8.4], [10.1, 9.56, 8.64], [4.12, 2.63, 10.49], [6.78, 0.29, 8.58], [1.93, 9.62, 10.71], [4.28, 5.67, 4.41], [3.59, 6.43, 0.76], [5.5, 8.33, 9.26], [7.7, 9.9, 5.69], [3.57, 0.0, 8.21], [1.81, 7.48, 2.95], [0.7, 6.03, 5.73], [7.2, 3.08, 10.57], [7.74, 6.04, 5.11], [10.11, 4.5, 0.08], [7.62, 2.12, 4.95], [9.56, 3.94, 3.57], [5.53, 5.29, 7.97], [4.67, 8.83, 3.9], [3.02, 3.22, 6.93], [5.91, 3.55, 2.67], [7.25, 6.29, 0.15]], "Zr": [[1.03, 9.49, 5.59], [2.05, 3.86, 1.81], [2.25, 0.75, 2.57], [8.95, 6.05, 8.25]]}}, "density": {"method": "The volume that VASP's r²SCAN+rVV10 gave after the learned potential's quench.", "known_error": "It was 4% from the measured density (root mean square) in 45 oxide glasses and dense films.", "g_per_cm3": 6.06}, "thermal_conductivity": {"method": "Calculated by the harmonic theory of Allen and Feldman, in r²SCAN+rVV10 without spin, by our plane-wave PAW DFT code. That relaxed the cell's atoms again at its volume, to 0.003 eV/Å, and found its force constants by perturbation theory, at 500 eV and Γ. They were interpolated to 4×4×4 wavevectors, with the long-ranged forces of the Born charges. A mode's diffusivity sums its couplings to the others by the heat flux, and we gave that sum's delta function a Gaussian's standard deviation of 1.1 meV, which is four spacings of the lower half of the modes. The modes have Bose–Einstein statistics, and the structure is frozen at every temperature. Anharmonicity, the long free paths of sound waves, any electrons' heat and a film's interfaces are left out.", "known_error": "It usually reads low, and it failed its check on films. For about 55 bulk oxide glasses at room temperature, it gave a median 0.8 of the measured value, and 0.65 to 1.1 for eight in ten. About a quarter of those were measured as diffusivities, which we multiplied by our own heat capacities. For 19 oxide and nitride films the median was 0.8 too, but that range was 0.5 to 1.6, and it predicted the changes between one laboratory's films no better than assuming none. In–Zn and In–Ga–Zn oxides read 0.45 to 0.75, and no oxide of Hf or Zr could be checked. Other temperatures are nearly unchecked, and the cold values can be much lower still, as Si₃N₄'s was at 100 K.", "at_300_k_w_per_m_k": 0.76, "along_x_y_and_z_at_300_k_w_per_m_k": [0.782, 0.775, 0.725], "by_temperature_w_per_m_k": {"100 K": 0.402, "150 K": 0.542, "200 K": 0.641, "250 K": 0.711, "300 K": 0.76, "400 K": 0.822, "500 K": 0.856, "600 K": 0.876}}, "dielectric_response": {"method": "Perturbation theory in r²SCAN+rVV10 by our DFT code, on a shifted 2×2×2 mesh, with the ions' part from the harmonic modes at Γ. One soft mode can dominate that part in a cell.", "known_error": "These weren't themselves checked against measurements. In 356 oxide cells both constants were a median 2% above those of a method in VASP, whose static constant erred by about 25% against measured oxides. That one was 1.6 to 1.8 times too high for five of nine films with much La or Zr, and only 0.4 to 0.6 of the four highest measured constants, those of Nb₂O₅, SrTa₂O₆, LaLuO₃ and a bismuth borate.", "electronic_dielectric_constant": 4.14, "static_dielectric_constant": 15.9, "mean_born_charges_e": {"Ge": 3.77, "O": -2.1, "Sn": 4.11, "Zr": 4.97}}, "run_times": ["r²SCAN+rVV10 relaxation, perturbation theory with a field and Allen–Feldman sums in our DFT code (99 atoms): 619 s on 16 vCPUs (AMD EPYC)."]}